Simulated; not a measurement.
{"formula": "Sc5ZrRh6", "space_group": "Cmmm", "property": "plasma frequency and Fermi velocity", "method": {"name": "r²SCAN", "program": "The DFT code and BoltzTraP2 26.3.1", "known_error": "In our tests on 28 metals, its plasma frequencies missed the measured ones by 13% in the median and were mostly too high, most of all in the magnets Fe and FeSn, at 1.7 and 2.6 times the measured."}, "notes": ["BoltzTraP2 interpolated the bands from 1197 irreducible k-points. The sums over the Fermi surface are at 300 K, without spin–orbit coupling. The plasma frequency is Drude's, unscreened. All electrons are taken to have one mean free path λ, which isn't calculated. Correlations that make electrons heavier are left out."], "values": {"plasma_frequency_eV": 4.39, "rms_fermi_velocity_1e5_m_per_s": 4.91, "resistivity_times_mean_free_path_1e-16_ohm_m2": 13.9, "lowest_plasma_frequency_eV": 4.07, "highest_plasma_frequency_eV": 4.61, "resistivity_times_mean_free_path_along_best_axis_1e-16_ohm_m2": 12.9, "resistivity_times_mean_free_path_along_worst_axis_1e-16_ohm_m2": 15.3}, "structure": {"cell": {"a": 4.559, "b": 13.674, "c": 6.464}, "sites": [["Sc", "2a", 0, 0, 0], ["Sc", "4i", 0, 0.3332, 0], ["Sc", "4j", 0, 0.3311, 0.5], ["Zr", "2d", 0, 0, 0.5], ["Rh", "4l", 0, 0.5, 0.2526], ["Rh", "8n", 0, 0.1653, 0.25]], "relaxed_in": "r²SCAN", "starting_structure": "a calculated one from the Alexandria database"}, "ground_state": {"method": "r²SCAN", "program": "dft", "energy_above_hull_meV_per_atom": 8, "magnetic_order": "none"}, "notes_on_the_results": {"notes": ["The plasma frequency is 4.61 eV along a, 4.48 along b and 4.07 along c, with a root mean square of 4.39. On their own k-mesh, these sums have 0.51 states per eV and atom at the Fermi level.", "The resistivity times λ is 12.9 × 10⁻¹⁶ Ω m² along a, 13.7 along b and 15.3 along c, with a harmonic mean of 13.9."]}, "run_times": {"this_property": ["r²SCAN single point with band energies, 8 runs (12 atoms, 216 k-points): from 11 s (bands at 80 k-points) to 26 s (bands at 598 k-points) on 16 vCPUs (AMD EPYC), summing to 2.5 min.", "BoltzTraP2, band interpolation and Boltzmann transport, 4 runs (12 atoms, 9 bands): from 7 s (80 irreducible k-points) to 13 s (1,197 irreducible k-points) on 4 vCPUs (Intel Xeon), summing to 35 s.", "Together these used 43 vCPU-minutes."]}}